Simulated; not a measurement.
{"formula": "Sr2ZnBiSb", "space_group": "P2_1/m", "property": "optical response and colour of a metal", "method": {"name": "r²SCAN+rVV10", "program": "dft", "known_error": "In our tests on 21 metals, its reflectance near 633 nm missed the measured one by 4 percentage points in the median, but by 19 to 28 in copper, TiN and AuAl₂, and in an earlier test by 38 in VN."}, "notes": ["The spectrum is that of independent particles, without local fields or spin–orbit coupling. The free electrons' damping isn't calculated, but taken as 0.1 eV. The transitions between bands are smeared by 0.1 eV, and their lifetimes, which would smooth peaks and dips, are left out.", "A reflectance is a flat surface's at normal incidence, and the colour is that of its mirror reflection in daylight. They and ε are means over polarisations. The film is free-standing and has that mean ε, and the sunlight is AM1.5G. The sphere is far smaller than the wavelength, and a value for a range is a mean over photon energy."], "caution": "Some of these results are doubtful; see the notes after them.", "structure": {"cell": {"a": 6.971, "b": 4.819, "c": 9.698, "beta": 92.96}, "sites": [["Sr", "2e", 0.1832, 0.25, 0.3571], ["Sr", "2e", 0.2537, 0.25, 0.9024], ["Zn", "2e", 0.5186, 0.25, 0.6394], ["Bi", "2e", 0.7059, 0.25, 0.3826], ["Sb", "2e", 0.7567, 0.25, 0.8666]], "relaxed_in": "r²SCAN+rVV10", "starting_structure": "a calculated one from the Alexandria database"}, "values": {"unscreened_plasma_energy_of_free_electrons_eV": null, "polarisation_of_plasmon_and_onset": "none, as they are those of the mean ε", "lowest_plasmon_eV": null, "interband_onset_eV": null, "reflectance_percent": {"450 nm": 45, "550 nm": 43, "633 nm": 39, "650 nm": 38}, "permittivity_at_633_nm": {"ε1": 16, "ε2": 7.1}, "interband_ε2": {"0.5 eV": 2.4, "0.75 eV": 3.0, "1 eV": 3.7, "1.25 eV": 5.1, "1.5 eV": 5.5, "2 eV": 7.9, "3 eV": 14, "5 eV": 7.7}, "colour_CIELAB": {"L*": 71, "a*": -4, "b*": -2, "C*": 4}, "sunlight_absorbed_by_an_opaque_piece_percent": 61, "daylight_through_a_10_nm_film_percent": 30, "width_of_hyperbolic_range_eV": 0.0, "absorption_of_a_small_sphere_in_water_um2_per_um3": {"400 to 700 nm": 9.2, "700 to 1350 nm": 2.1}, "mean_interband_ε2_from_800_to_2500_nm": 4.0}, "ground_state": {"method": "r²SCAN+rVV10", "program": "dft", "energy_above_hull_meV_per_atom": 24, "magnetic_order": "none"}, "notes_on_the_results": {"notes": ["In this method it is a semimetal, whose few free carriers depend on how the Fermi level is smeared. Their plasma energy comes out about 0.5 eV (0.7 along b, 0.5 at 28° from c and 0.4 at 25° from a), which is too rough to count as a value, and the plasmon gets none either.", "Up to 8 eV, the mean ε₂ of the transitions between bands has a local peak of 17 at 2.5 eV. It is already over 1 at 0.3 eV, the lowest energy that is looked at, so no onset is given.", "At 633 nm, depending on the polarisation, the reflectance runs from 36 to 41%, a contrast of 5 points.", "The absorption of a small sphere of it in water has no strong, clear peak between 0.5 and 5 eV, but rises to 66 μm² per μm³ by 5 eV. The sphere's plasmon needs ε₁ near −3.5 and a small ε₂.", "From 4.07 eV to 4.47 eV, ε₁ is negative for one polarisation and positive for another, and that is the widest of several such stretches. But to count as hyperbolic it has to be larger in size than ε₂ in both, and no such range is 0.05 eV wide. Within that stretch it comes nearest at 4.32 eV, where ε is −1.2 + 11i along c and 1.2 + 11i perpendicular to the bc plane.", "The remaining notes are on the crystal's structure and ground state.", "The ground state's bands, in r²SCAN+rVV10, touch or overlap only slightly, and that functional can close a real gap.", "Spin–orbit coupling takes the ground state's density of states at the Fermi level from 0.04 to 0.07 per eV per atom."]}, "run_times": {"this_property": ["r²SCAN+rVV10 single point with independent-particle optics (10 atoms, 200 k-points, 100-point k-mesh for the optics, 170 bands, k·p interpolation between the k-points): 30 s on 16 vCPUs (AMD EPYC)."]}}